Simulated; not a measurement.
{"title": "A matched pair for the selective deposition of Ru: Ru(EtCp)(dmpd), with BuSH as the inhibitor, on TiN(100) and on Si₃N₄", "precursor": "Ru(EtCp)(dmpd) [(2,4-dimethylpentadienyl)(ethylcyclopentadienyl)ruthenium]", "inhibitor": "BuSH [butanethiol]", "co-reactant": "H₂ [hydrogen]", "series": ["Selective deposition: each precursor, after BuSH [butanethiol], on two surfaces. The first is bare TiN(100), and the second is amorphous Si₃N₄ with 4.3 NH₂ and 4.3 NH per nm²", "Selective deposition: Ru(EtCp)(dmpd) [(2,4-dimethylpentadienyl)(ethylcyclopentadienyl)ruthenium], after each inhibitor, on two surfaces. The first is bare TiN(100), and the second is amorphous Si₃N₄ with 4.3 NH₂ and 4.3 NH per nm²"], "method": "Plane-wave PAW DFT, on periodic slabs. Learned potentials quenched any glass and proposed the poses and paths, and r²SCAN+rVV10 refined the lowest, so it gives the structures, bond lengths and charges. The other functionals' energies are single points on those structures, with hybrids only where the slab has a gap. A lower pose or path may exist, and only a few sorts of first reaction were searched. On a layer those were up to three sorts at what is left of the surface, and one attack on the inhibitor.", "known_errors": "Such calculations failed our test of whether they predict a measured selectivity. A kinetic rule, which we fixed beforehand, turned their energies into a call of growth on one surface, on the other, or with no selectivity. It was right for 22 of 50 published cases (44%), where always saying “no selectivity” is right for 25. Of the 25 selective cases it got 6 and had 3 backwards, and it called 9 of the other 25 selective. Where all the functionals agreed it was right for 19 of 38. On 24 further cases it got 11, as does that same guess. This tests the slabs, the energies and that rule together, and says nothing of any one energy's accuracy. The simpler comparisons of rates that are given here weren't tested themselves, and neither they nor the methods' agreement should be read as a forecast of whether or where a film grows. Each surface is one small, ideal patch, which is taken to stay as it is. A rate is that of the most reactive site that was found, however scarce, so a face with few such sites can seem as reactive as one with many. Steps, grain boundaries, dirt, later reactions, the precursor's decomposition in the gas and the growth of nuclei are left out, so a ratio of first steps' rates isn't a film's selectivity. This method's transition states missed our check against measurements: r²SCAN+rVV10 put 18 of 19, mostly of small molecules on silicon and metals, lower against the gas than experiments do, and was off by 0.38 eV on average (76% of their mean size, or 3.7 decades in a rate at 250 °C), and rev-vdW-DF2 by 0.30 eV (59%). A second check judged r²SCAN+rVV10's mean errors by pass marks that we fixed beforehand. Its measurements are mostly of small molecules, and its desorptions mostly of weakly bound ones, near 200 K. The 55 free-energy barriers to desorption from metals were 22% off, mostly too high, which passes, but is no better than guessing one value for all (rev-vdW-DF2 was 30% off, mostly too low, and misses). Without Au and Ag r²SCAN+rVV10's error is 32%, which would miss. The 31 on bare oxides and graphite were 18% off, which passes (rev-vdW-DF2 was 29% off, and misses). The 20 prefactors of desorption were 1.5 decades off, mostly too high, which only just passes, but is no better than guessing one value for all. The 16 free-energy barriers to a first reaction on metals were 26% off, mostly too low, which misses (rev-vdW-DF2 was 26% off, mostly too low, and misses). The 14 free-energy barriers to a layer's decomposition on metals were 51% off, mostly too high, which misses, and is no better than guessing one value for all (rev-vdW-DF2 was 50% off, and misses). The worst was four times too high, in a perfect layer that left its fragments no free site, and 3 more layers gave no value. The 10 chances that a precursor reacts at a collision were 4.2 decades off, too high in 8, which misses, and is no better than guessing one value for all (rev-vdW-DF2 was 4.0 decades off, too high in 8, and misses). About half of those references are our estimates from the dose that saturates a face, whereas the calculation is for its best site. The 12 chances that H₂ or CH₄ reacts at a collision with a metal were 1.6 decades off, too high in 12, which passes (rev-vdW-DF2 was 1.0 decades off, too high in 10, and passes). The 43 full layers' densities were 27% off, which misses. On metals the outcome was right for 42 of 43 molecules that react on heating, and 18 of 27 that leave whole, which misses. Another 5 of its slowest cases hadn't ended. No rate was checked for a precursor of Mo, Ru or Hf, on a native oxide, or for any precursor on a layer. The Si₃N₄ slab isn't in its lowest form. The values here count from the slab as it was prepared, unless they say otherwise.", "definitions": "Energies are electronic ones, in eV, with no zero-point term. A binding energy, a top and a reaction energy count from the surface and the molecule apart, and are negative where they lie lower. A reaction's top is its highest saddle, or what stands in for one, and its products may lie higher still. Its barrier is that top above the whole molecule's bound state, as it's given. No barrier was searched between that state and the gas or a path's start, so the desorption barrier is taken as the binding's size. A reaction's values are those of the site where its path was followed, and its product may lie lower at another. A table of the fastest reaction's rates takes each method's own fastest at each temperature. But on a layer each reaction's way in from the gas was followed too, and gives the top where it's the harder step. A layer's loss counts from the intact layer, with any co-reactant apart. It's that of one of the better-held molecules, so a weaker one may go sooner, and the last ones later. A method that has no value for it is given r²SCAN+rVV10's in the fates. Those and the uptakes are a freshly dosed layer's, before any co-reactant. A star marks what is bound to the surface, and ·H a molecule or ligand that has taken up a hydrogen.", "rates": {"about": "Rates are by transition-state theory, from each named method's energies on r²SCAN+rVV10's structures, with a value for each temperature. The spread is the range of the methods' logarithms. rev-vdW-DF2 and optB88-vdW are close kin, so their agreement shows little. Gases are ideal, with their translation, rigid rotation, symmetry number and spin. Calculated vibrations are r²SCAN+rVV10's harmonic ones, of the whole molecule and of the surface's light atoms that it engages. A small imaginary one counts as real, and any under 50 cm⁻¹ is raised to that. Estimated vibrations come from a rule of ours, which turns a gas's rigid motions into soft vibrations and is fitted to calculated ones, so their prefactors are only typical ones. On 919 calculated states, most of them outside that fit, it misses the free energy's thermal part by 12% on average (about 13-fold in a rate at 280 °C), and by far more with bulky ligands, so it's shifted to match a like calculated state where there is one. For a bulky precursor that is bonded or reacting on an insulator's layer, that shift instead comes from fits of ours to how tightly its structure is held, made on about 4,000 calculated states. With each face left out in turn, they miss those states' thermal part by 5% on average (about threefold in a rate at 250 °C). They're less sure in the most crowded states, and at a top that is no saddle. On a conductor's layer the same fits are used, and are less sure, since they were made on insulators. They're corrected there by half of their mean miss on the clean face, for that precursor or else for others. Every site is taken to cover 0.2 nm², to match the calculated one, to ignore its neighbours and to trap each molecule that strikes it while it's empty. Desorption follows from that by detailed balance. “At once” marks a constant over kT/h, about 10¹³ s⁻¹, where this theory fails and no spread is given. A reaction's rate is how fast an unreacted site is converted for good, if that were its only reaction. A product can fall back until its by-product leaves, or until a further step uses it up, which is assumed to take a second. Only the time that a site spends unreacted is counted, so a rate can exceed that step's. A layer's group that leaves as a molecule counts as lost only once it's in the gas. An H atom that splits off an arriving molecule on a metal is assumed not to return. The rate includes the wait for a molecule, so it can't exceed the collisions, and methods that all reach that limit may still differ on the barrier. Tunnelling, other conformers and a weakly bound molecule's free gliding are left out, so the spread isn't the whole error. These are single steps on an ideal face, and not rates of growth.", "celsius": [150, 250, 350], "pressures_Pa": {"precursor": 10, "inhibitor": 100, "co-reactant": 100}}, "surfaces": {"TiN(100)": {"is": "bare TiN(100)", "work_function_eV": {"r²SCAN+rVV10": 2.79}}, "Si₃N₄": {"is": "amorphous Si₃N₄ with 4.3 NH₂ and 4.3 NH per nm²", "note": "This is one patch of 1.2 nm² of one glass, whose sites differ from each other and from other patches'. Its top has tetrahedra that share an edge, which may be unusually reactive.", "slab's_band_edges_from_the_vacuum_eV": {"r²SCAN+rVV10": {"highest_filled": -4.53, "lowest_empty": -0.76}, "HSE06-D3(BJ)": {"highest_filled": -5.15, "lowest_empty": -0.75}}}}, "precursor_on_the_clean_surfaces": {"TiN(100)": {"cell": "1.16 nm², 104 atoms before the gas, 3×3 k-points and 510 eV", "whole_molecule": {"held_by": "no bond or hydrogen bond, going by distances", "shortest_distances_Å": {"its H to the face's Ti": 2.2}, "bader_charge_of_the_bound_molecule_e": -0.08, "binding_energy_eV": {"r²SCAN+rVV10": -1.18, "rev-vdW-DF2": -0.95, "optB88-vdW": -1.2, "spread": "0.25 eV (21%)"}, "vibrations": "calculated", "desorption": {"log10_prefactor_per_second_at_250_C": 17.9, "log10_rate_constant_per_second": {"r²SCAN+rVV10": [4.9, 7.4, 9.0], "rev-vdW-DF2": [7.6, 9.6, 10.9], "optB88-vdW": [4.7, 7.3, 8.9], "spread": [2.9, 2.3, 2.0]}}}, "fastest_reaction_by_r²SCAN+rVV10_at_250_C": {"equation": "Ru(EtCp)(dmpd) → Ru(EtCp)* + dmpd*", "doubts": ["Some of these results are doubtful; see the notes after them."], "sort": "scission of its Ru–dmpd bond", "lengths_at_its_top_Å": {"Ru–C, parting": 4.51}, "bader_charge_of_the_gas's_atoms_at_its_end_e": -1.0, "reaction_energy_eV": {"r²SCAN+rVV10": -1.68, "rev-vdW-DF2": -1.23, "optB88-vdW": -1.62, "spread": "0.45 eV (27%)"}, "vibrations": "calculated", "log10_prefactor_per_second_at_250_C": 12.5, "notes_on_the_results": {"doubts": ["One of its bonds parts where no saddle was located, so its saddle is that of another stage.", "On its path the molecule comes near its periodic image, so the values include that contact.", "Its reaction energy is that of a lower form of the product, to which no way was calculated."]}}, "other_reactions": [{"equation": "Ru(EtCp)(dmpd) → C₁₄H₁₉Ru* + H*, by C–H scission, with the H going to the face's N", "r²SCAN+rVV10": {"reaction_energy_eV": -0.44}, "notes_on_the_results": {"doubts": ["At 250 °C its product mostly falls back."]}}, {"equation": "Ru(EtCp)(dmpd) → Ru(dmpd)* + EtCp*", "doubts": ["Some of these results are doubtful; see the notes after them."], "r²SCAN+rVV10": {"reaction_energy_eV": -2.13}, "notes_on_the_results": {"doubts": ["Another proposed path, which might be lower, came to nothing in DFT.", "On its path the molecule comes near its periodic image, so the values include that contact.", "Its reaction energy is that of a lower form of the product, to which no way was calculated."]}}, {"equation": "Ru(EtCp)(dmpd) → C₁₄H₁₉Ru* + H*, by C–H scission, on the face's metal atoms", "r²SCAN+rVV10": {"reaction_energy_eV": -0.71}}]}, "Si₃N₄": {"cell": "1.16 nm², 105 atoms before the gas, 1×1 k-points and 510 eV", "whole_molecule": {"held_by": "no bond or hydrogen bond, going by distances", "shortest_distances_Å": {"its C to the face's H": 2.32}, "bader_charge_of_the_bound_molecule_e": 0.0, "binding_energy_eV": {"r²SCAN+rVV10": -0.96, "rev-vdW-DF2": -0.83, "optB88-vdW": -1.12, "HSE06-D3(BJ)": -1.09, "ωB97M-V": -1.1, "spread": "0.29 eV (30%)"}, "vibrations": "calculated", "desorption": {"log10_prefactor_per_second_at_250_C": 18.1, "log10_rate_constant_per_second": {"r²SCAN+rVV10": [7.9, 9.9, 11.2], "rev-vdW-DF2": [9.5, 11.2, 12.3], "optB88-vdW": [6.1, 8.4, 9.9], "HSE06-D3(BJ)": [6.4, 8.7, 10.2], "ωB97M-V": [6.4, 8.6, 10.1], "spread": [3.4, 2.8, 2.4]}}}, "fastest_reaction_by_r²SCAN+rVV10_at_250_C": {"equation": "N–H* + Ru(EtCp)(dmpd) → N–Ru(EtCp)* + Hdmpd", "doubts": ["Its rate, and any one energy for its whole equation, let the by-product leave as the product takes its settled form, which has more bonds to the face. No barrier to that was searched for, so the rate is an upper limit.", "Some of these results are doubtful; see the notes after them."], "sort": "exchange of its dmpd with the face's N–H", "lengths_at_its_top_Å": {"N–H, parting": 1.01, "H–C, forming": 2.37, "Ru–N, forming": 3.11}, "vibrations": "calculated", "log10_prefactor_per_second_at_250_C": 13.5, "notes_on_the_results": {"doubts": ["Its saddle is very loose, or another motion's.", "On its path the molecule comes near its periodic image, so the values include that contact."]}}, "other_reactions": [{"equation": "N–H* + Ru(EtCp)(dmpd) → N–Ru(dmpd)* + EtCpH", "doubts": ["Some of these results are doubtful; see the notes after them."], "r²SCAN+rVV10": {"the_same_with_the_product_settled_to_a_lower_form_which_the_rates_do_not_use_eV": 1.32}, "notes_on_the_results": {"doubts": ["On its path the molecule comes near its periodic image, so the values include that contact."]}}]}}, "inhibitor_on_the_clean_surfaces": {"TiN(100)": {"cell": "1.16 nm², 104 atoms before the gas, 3×3 k-points and 510 eV", "whole_molecule": {"held_by": "1 bond between its S and the face's Ti", "shortest_distances_Å": {"its S to the face's Ti": 2.68}, "bader_charge_of_the_bound_molecule_e": -0.04, "binding_energy_eV": {"r²SCAN+rVV10": -1.06, "rev-vdW-DF2": -0.93, "optB88-vdW": -1.07, "spread": "0.14 eV (13%)"}, "vibrations": "calculated", "desorption": {"log10_prefactor_per_second_at_250_C": 17.6, "log10_rate_constant_per_second": {"r²SCAN+rVV10": [6.0, 8.3, 9.8], "rev-vdW-DF2": [7.6, 9.6, 10.8], "optB88-vdW": [5.9, 8.2, 9.7], "spread": [1.7, 1.4, 1.1]}}}, "fastest_reaction_by_r²SCAN+rVV10_at_250_C": {"equation": "BuSH → SBu* + H*, by S–H scission, with the H going to the face's N", "doubts": ["Some of these results are doubtful; see the notes after them."], "sort": "scission of its S–H bond at the face's N", "lengths_at_its_top_Å": {"S–H, parting": 1.55, "H–N, forming": 1.45}, "bader_charge_of_the_gas's_atoms_at_its_end_e": -0.27, "vibrations": "calculated and estimated", "log10_prefactor_per_second_at_250_C": 13.4, "notes_on_the_results": {"doubts": ["By r²SCAN+rVV10 at 250 °C its H could return within a second, so its rate holds only if that H is carried off."]}}, "other_reactions": [{"equation": "BuSH → SBu* + H*, by S–H scission, on the face's metal atoms"}, {"equation": "BuSH → SH* + C₄H₉*"}]}, "Si₃N₄": {"cell": "1.16 nm², 105 atoms before the gas, 1×1 k-points and 510 eV", "whole_molecule": {"held_by": "1 hydrogen bond between its H and the face's N and 1 hydrogen bond between its S and the face's H", "shortest_distances_Å": {"its H to the face's N": 2.03, "its S to the face's H": 2.5}, "bader_charge_of_the_bound_molecule_e": -0.04, "binding_energy_eV": {"r²SCAN+rVV10": -0.77, "rev-vdW-DF2": -0.71, "optB88-vdW": -0.87, "HSE06-D3(BJ)": -0.88, "ωB97M-V": -0.77, "spread": "0.17 eV (22%)"}, "vibrations": "calculated", "desorption": {"log10_prefactor_per_second_at_250_C": 17.4, "log10_rate_constant_per_second": {"r²SCAN+rVV10": [9.4, 10.9, 11.9], "rev-vdW-DF2": [10.1, 11.5, 12.4], "optB88-vdW": [8.2, 9.9, 11.1], "HSE06-D3(BJ)": [8.0, 9.8, 11.0], "ωB97M-V": [9.4, 10.9, 11.9], "spread": [2.1, 1.7, 1.4]}}}, "fastest_reaction_by_r²SCAN+rVV10_at_250_C": {"equation": "NH₂* + BuSH → SBu* + NH₃", "sort": "condensation of its S–H with the face's N–H group", "lengths_at_its_top_Å": {"S–H, parting": 2.42, "H–N, forming": 1.02, "Si–S, forming": 2.84}, "reaction_energy_with_the_by_product_in_the_gas_eV": {"r²SCAN+rVV10": -0.19, "rev-vdW-DF2": -0.22, "optB88-vdW": -0.29, "HSE06-D3(BJ)": -0.34, "ωB97M-V": -0.2, "spread": "0.15 eV (79%)"}, "the_same_with_the_product_settled_to_a_lower_form_which_the_rates_do_not_use_eV": {"r²SCAN+rVV10": -0.32, "rev-vdW-DF2": -0.33, "optB88-vdW": -0.42, "HSE06-D3(BJ)": -0.46, "ωB97M-V": -0.36, "spread": "0.14 eV (44%)"}, "desorption_barrier_of_the_by_product_eV": {"r²SCAN+rVV10": 0.54, "rev-vdW-DF2": 0.51, "optB88-vdW": 0.57, "HSE06-D3(BJ)": 0.56, "ωB97M-V": 0.55, "spread": "0.06 eV (11%)"}, "vibrations": "calculated", "log10_prefactor_per_second_at_250_C": 11.6}, "other_reactions": [{"equation": "BuSH → SBu* + H*, by S–H scission, opening one of the face's Si–N bonds", "notes_on_the_results": {"doubts": ["At 250 °C its product mostly falls back."]}}]}}, "inhibitor_layers": {"TiN(100)": {"form": "a layer of C₄H₉S from BuSH, held by S–Ti bonds (BuSH → C₄H₉S* + ½ H₂)", "doubts": ["Some of these results are doubtful; see the notes after them."], "molecules_in_the_cell": 10, "molecules_per_nm2": 5.6, "height_Å": 7.6, "bonds_to_the_face": {"S–Ti": {"for_each_molecule": 1.8, "mean_Å": 2.59}}, "share_of_the_face_hidden_from_above": 1.0, "widest_opening_from_above_Å": 0.1, "widest_opening_with_one_missing_Å": 0.3, "energy_of_adding_the_first_eV": {"r²SCAN+rVV10": -1.57, "rev-vdW-DF2": -1.33, "optB88-vdW": -1.49, "spread": "0.24 eV (15%)"}, "loss_by_heat": {"equation": "C₄H₉S* → C₄H₉* + S*", "doubts": ["Like thiolates on this face pass their alkyl to a neighbour's S, over far lower tops. No such path was calculated here, so the layer may go sooner than this.", "Some of these results are doubtful; see the notes after them."], "reaction_energy_eV": {"r²SCAN+rVV10": 2.25, "rev-vdW-DF2": 2.47, "optB88-vdW": 2.38, "spread": "0.22 eV (10%)"}, "vibrations": "calculated and estimated", "notes_on_the_results": {"doubts": ["By r²SCAN+rVV10 at 250 °C its product mostly falls back, so its rate of crossing is an upper limit on its decomposing by this path.", "A stretch of its way has no located saddle, and a higher one may lie there.", "In C₄H₉S* → C₄H₉* + S* nothing was followed to the gas. Its products lie where the path ended, which may be far above their lowest places. So the molecule may decompose nearly as fast as it crosses that top.", "The layer is crowded, in that its weakest molecule gains up to 0.6 eV less than a lone one in r²SCAN+rVV10. Any one molecule's loss can relieve that, so a fast loss may only thin the layer."]}}, "loss_by_H₂": {"equation": "C₄H₉S* + H₂ → BuSH + H* (one of its paths)", "doubts": ["Some of these results are doubtful; see the notes after them."], "vibrations": "calculated", "notes_on_the_results": {"doubts": ["A stretch of its way has no located saddle, and a higher one may lie there.", "This is of H₂'s binding. No bound state of the whole molecule was found.", "The layer is crowded, in that its weakest molecule gains up to 0.6 eV less than a lone one in r²SCAN+rVV10. Any one molecule's loss can relieve that, so a fast loss may only thin the layer."]}}, "notes_on_the_results": {"doubts": ["The program warned of the cell with 8 molecules (density in vacuum).", "The program warned of the cell with 10 molecules (density in vacuum).", "The program warned of the cell with 11 molecules (density in vacuum)."]}}, "Si₃N₄": {"height_Å": 4.0, "bonds_to_the_face": {"S–Si": {"for_each_molecule": 1.0, "mean_Å": 2.16}}, "share_of_the_face_hidden_from_above": 0.75, "widest_opening_with_one_missing_Å": 5.9, "face's_protons_left_in_the_cell": {"N–H": 9}, "energy_of_adding_the_first_eV": {"r²SCAN+rVV10": -0.42, "rev-vdW-DF2": -0.42, "optB88-vdW": -0.54, "HSE06-D3(BJ)": -0.61, "ωB97M-V": -0.45, "spread": "0.19 eV (45%)"}, "notes_on_the_results": {"doubts": ["By r²SCAN+rVV10 this form wouldn't be taken up in 100 s at 100 Pa and then stay for a second, between 100 and 300 °C, so the layer may not form."]}}}, "precursor_on_a_full_layer": {"TiN(100)": {"cell": "1.78 nm², with 300 atoms in the slab and its layer, 2×2 k-points and a cutoff of 510 eV", "not_searched": ["The clean face's reaction Ru(EtCp)(dmpd) → C₁₄H₁₉Ru* + H*, by C–H scission, on the face's metal atoms wasn't searched here.", "The clean face's reaction Ru(EtCp)(dmpd) → C₁₄H₁₉Ru* + H*, by C–H scission, with the H going to the face's N wasn't searched here."], "whole_molecule": {"held_by": "no bond or hydrogen bond, going by distances", "shortest_distances_Å": {"its H to an inhibitor's H": 2.27}, "height_of_its_Ru_above_the_undisturbed_layer's_highest_heavy_atom_Å": 3.6, "bader_charge_of_the_bound_molecule_e": 0.01, "binding_energy_eV": {"r²SCAN+rVV10": -0.46, "rev-vdW-DF2": -0.4, "optB88-vdW": -0.62, "spread": "0.22 eV (48%)"}, "vibrations": "estimated", "desorption": {"log10_rate_constant_per_second": {"r²SCAN+rVV10": ["at once", "at once", "at once"], "rev-vdW-DF2": ["at once", "at once", "at once"], "optB88-vdW": [12.9, "at once", "at once"]}}}, "notes_on_the_results": {"doubts": ["The search met a form of the layer that lies 0.61 eV below the one that it was given, and its energies count from that."]}}, "Si₃N₄": "It wasn't calculated, since this layer isn't shown to stay at any of these temperatures, by any of the methods."}, "precursor_on_a_layer_with_one_molecule_missing": {"TiN(100)": {"cell": "1.78 nm², with 286 atoms in the slab and its layer, 2×2 k-points and a cutoff of 510 eV", "not_searched": ["The clean face's reaction Ru(EtCp)(dmpd) → C₁₄H₁₉Ru* + H*, by C–H scission, on the face's metal atoms wasn't searched here.", "The clean face's reaction Ru(EtCp)(dmpd) → C₁₄H₁₉Ru* + H*, by C–H scission, with the H going to the face's N wasn't searched here."], "whole_molecule": {"held_by": "no bond or hydrogen bond, going by distances", "shortest_distances_Å": {"its Ru to an inhibitor's H": 3.17}, "height_of_its_Ru_above_the_undisturbed_layer's_highest_heavy_atom_Å": 2.9, "bader_charge_of_the_bound_molecule_e": 0.02, "binding_energy_eV": {"r²SCAN+rVV10": -0.59, "rev-vdW-DF2": -0.52, "optB88-vdW": -0.76, "spread": "0.24 eV (41%)"}, "vibrations": "estimated", "desorption": {"log10_rate_constant_per_second": {"r²SCAN+rVV10": ["at once", "at once", "at once"], "rev-vdW-DF2": ["at once", "at once", "at once"], "optB88-vdW": [11.1, 12.6, "at once"]}}}, "notes_on_the_results": {"doubts": ["The search met a form of the layer that lies 0.19 eV below the one that it was given, and its energies count from that."]}}, "Si₃N₄": "It wasn't calculated, since this layer isn't shown to stay at any of these temperatures, by any of the methods."}, "comparison": {"about": "These are calculated steps on ideal slabs, and no forecast of whether or where a film grows, even where the methods agree. A rule that we built on such steps called 22 of 50 published cases of selective deposition rightly (44%), where always saying “no selectivity” gets 25. What follows comes from the same states as the rates above. The precursor's uptake is how often an empty site gains it for at least a second. Where the bound molecule stays that long, every collision is assumed to count, less any that a calculated saddle before that state turns back. Otherwise it's the collisions times the chance of its likeliest reaction that leaves its central atom there. It has a range where a product can fall back or carry that atom off, or where the whole molecule, if it ignored its neighbours, would fill most sites but leaves within a second, as the further step that uses that state up takes a second or no time. Where r²SCAN+rVV10 has a by-product leave within that second, its calculated exit is the further step, and gives no range. By our own criterion the inhibitor stays where a lone molecule takes the layer's form within 100 s at 100 Pa, and then can't return to the gas within a second. A form that loses an H to a metal, or an acidic one to a bare metallic nitride's N or a metal's adsorbed O (whose hop to the metal is assumed), stays instead unless it's over 0.2 eV uphill in free energy, with that H adsorbed or gone as H₂ at 0.1 Pa, and always where we lack the H's energy. The layer is then taken to be complete, unless heat removes one of its molecules, or takes one over the top of a scission on a metal (other than a β hydrogen's), within a second, which may only thin it, and the precursor then has no rate. Nor has it where a form that wouldn't last crosses such a top, or loses one of two fragments other than H, sooner than it returns to the gas. Otherwise, where no form stays the surface is taken to be clean, though a few molecules may still break there, and where only another form does, whose layer wasn't calculated, the precursor has no rate. A layer is full by our own cut-off on what a further molecule gains, and a missing molecule's site is as it was before the inhibitor came. Further bonds, cross-links and reactions of a molecule's leftover ligands are left out, and only a few sorts of loss were searched. A form that has given off a by-product is assumed not to return, though on a hydroxylated oxide it might, by taking a neighbouring OH's proton.", "the_inhibitor's_fate": {"TiN(100)": {"note": "These leave out a possible way of decomposing, which wasn't searched.", "r²SCAN+rVV10": ["stays", "stays", "stays"], "rev-vdW-DF2": ["stays", "stays", "stays"], "optB88-vdW": ["stays", "stays", "stays"]}, "Si₃N₄": {"r²SCAN+rVV10": ["reacts too slowly to stay", "reacts too slowly to stay", "reacts too slowly to stay"], "rev-vdW-DF2": ["reacts too slowly to stay", "reacts too slowly to stay", "reacts too slowly to stay"], "optB88-vdW": ["reacts too slowly to stay", "reacts too slowly to stay", "reacts too slowly to stay"], "HSE06-D3(BJ)": ["reacts too slowly to stay", "reacts too slowly to stay", "reacts too slowly to stay"], "ωB97M-V": ["reacts too slowly to stay", "reacts too slowly to stay", "reacts too slowly to stay"]}}, "log10_of_the_precursor's_uptake_on_TiN(100)_over_that_on_Si₃N₄": {"without the inhibitor": {"r²SCAN+rVV10": ["4.3 to 6.9", "2.3 to 4.5", "1.5 to 3.3"], "rev-vdW-DF2": ["0.5 to 3.8", "0.0 to 2.6", "-0.3 to 2.1"], "optB88-vdW": [2.3, 0.8, 0.0], "spread": [4.6, 3.7, 3.3]}}, "at_250_C": {"the inhibitor": "By r²SCAN+rVV10, on TiN(100) the inhibitor stays, and on Si₃N₄ it reacts too slowly to stay. On TiN(100) the layer's form lasts only if the H that it loses is carried off. On TiN(100) the layer may decompose far sooner than calculated, by a scission that wasn't searched. On Si₃N₄ the inhibitor would react in about 10^4.7 s, so a longer dose or a slightly lower barrier would leave some of it.", "without the inhibitor": "By r²SCAN+rVV10, on TiN(100) the precursor is taken up by reacting (Ru(EtCp)(dmpd) → Ru(EtCp)* + dmpd*), at about 10^-3 s⁻¹, or at about 10^0 s⁻¹ if the product of another path (Ru(EtCp)(dmpd) → C₁₄H₁₉Ru* + H*, by C–H scission, with the H going to the face's N), which can fall back, is used up at once. On TiN(100) part of that reaction's way has no calculated top, so the rate may be too high. On Si₃N₄ the precursor is taken up by reacting (N–H* + Ru(EtCp)(dmpd) → N–Ru(EtCp)* + Hdmpd), at about 10^-5 s⁻¹. On Si₃N₄ part of that reaction's way has no calculated top, so the rate may be too high. On Si₃N₄ that reaction may have an easier way than the one that is given, so the rate may be too low. Its calculated uptake is at least tenfold faster on TiN(100) by r²SCAN+rVV10, but left undecided between the two by rev-vdW-DF2, but within tenfold on the two by optB88-vdW."}}, "run_times": {"about": "Measured hours of all the calculations that this pair draws on, most of which other records share. A card is a GPU.", "programs": ["dft", "dft", "PET-MAD-S 1.6.0", "simple-dftd3 1.7"], "r²SCAN+rVV10": {"core_hours": 2537.62, "card_hours": 1.51}, "rev-vdW-DF2": {"core_hours": 216.54}, "optB88-vdW": {"core_hours": 238.79}, "HSE06-D3(BJ)": {"core_hours": 3.15, "card_hours": 0.12}, "ωB97M-V": {"core_hours": 9.53, "card_hours": 0.25}, "searches, and other runs": {"core_hours": 1246.39, "card_hours": 0.31}}}